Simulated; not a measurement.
{"formula": "CeMg2TiN4", "space_group": "Pmn2_1", "property": "orbital make-up of the electronic states", "method": {"name": "r²SCAN, with Löwdin's projections of the states", "program": "our DFT code", "known_error": "In our tests on 61 crystals, our DFT code and VASP agreed within 0.05 eV on a centre and 1 point on a share nine times in ten, but another choice of orbitals often changes a share by 10 to 60% of itself, and typically moves a centre by 0.1 eV, or by 0.3 for an early metal's d and 0.7 for a metal's p."}, "notes": ["Our DFT code projects the states on free atoms' orbitals, made orthogonal by Löwdin's method, and our own script averages over energy, so counts and shares are approximate.", "A shell's centre is the mean energy of the middle 80% of its filled states, over all its element's atoms, and its marks are the means around their 10% and 90% points. Its count includes its share of the bonds, so a formally empty shell has one too.", "What a shell has below the lowest energy that is counted, as in the 2s bands of N, O and F, is left out, so its count can be short.", "Energies are from the valence-band top, and states are counted down to −12 eV. A shell may have gaps between its marks, so its centre is a mean and needn't be a level. Weight in a distant band can pull a mark far out, and the centre too.", "The shares of the highest filled and the lowest empty state are means over any states that are degenerate with them. Those within 0.3 eV can differ, since a flatter band nearby can outweigh that state.", "The rest of the states lies in shells that aren't named, such as most elements' outer s, or in no orbital, as between the atoms. Most metals' empty p shells aren't projected on, so their neighbours' counts and shares take in part of that weight.", "The d shell of Ce is wide enough to take in part of the neighbours' states, so its weight in the filled states can be too high.", "These states are calculated without spin–orbit coupling, which would split Ce 4f.", "The remaining notes are on the crystal's structure and ground state.", "The gap in r²SCAN is typically 20 to 30% too narrow, by our tests."], "values": {"filled_shells": {"Ce 5d": {"electrons_per_atom": 1.9, "centre_eV": -2.65, "lower_mark_eV": -4.2, "upper_mark_eV": -1.1}, "Ce 4f": {"electrons_per_atom": 0.9, "centre_eV": -1.22, "lower_mark_eV": -2.7, "upper_mark_eV": -0.3}, "Ti 3d": {"electrons_per_atom": 2.3, "centre_eV": -2.28, "lower_mark_eV": -3.8, "upper_mark_eV": -1.0}, "N 2p": {"electrons_per_atom": 4.3, "centre_eV": -1.94, "lower_mark_eV": -3.6, "upper_mark_eV": -0.5}}, "shares_within_0.3_eV_of_the_valence_band_top_percent": {"N 2p": 76, "Ce 4f": 14, "Ti 3d": 2, "Ce 5d": 2, "the rest": 6}, "shares_within_0.3_eV_of_the_conduction_band_bottom_percent": {"Ce 4f": 92, "Ti 3d": 3, "N 2p": 2, "Ce 5d": 1, "the rest": 2}, "shares_of_the_highest_filled_state_percent": {"N 2p": 67, "Ce 4f": 23, "Ti 3d": 3, "the rest": 6}, "shares_of_the_lowest_empty_state_percent": {"Ce 4f": 88, "Ti 3d": 2, "N 2p": 2, "Ce 5d": 1, "the rest": 7}}, "structure": {"cell": {"a": 7.492, "b": 6.283, "c": 4.596}, "sites": [["Ce", "2a", 0, 0.1767, 0], ["Mg", "4b", 0.241, 0.6647, 0.0024], ["Ti", "2a", 0, 0.8103, 0.5302], ["N", "2a", 0, 0.1317, 0.4968], ["N", "2a", 0, 0.825, 0.9558], ["N", "4b", 0.2251, 0.6658, 0.4832]], "relaxed_in": "r²SCAN", "starting_structure": "a calculated one from the Alexandria database"}, "ground_state": {"method": "r²SCAN", "program": "our DFT code", "energy_above_hull_meV_per_atom": 65, "magnetic_order": "none"}, "run_times": {"this_property": ["Our DFT code, r²SCAN single point with density of states (16 atoms, 96 k-points, 864-point k-mesh for the density of states): 62 s on 16 vCPUs (Intel Xeon)."]}}